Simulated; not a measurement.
{"formula": "ZrAg", "space_group": "P4/nmm", "property": "shifts of the vibrations at Γ with pressure", "method": {"name": "harmonic modes at Γ, from force constants by perturbation theory in r²SCAN, in cells with 2% less and more volume, with the shape and atoms relaxed", "program": "The DFT code, with our own scripts for the modes and their slopes", "known_error": "In our only test on a metal, Sb, the slope was nearly twice the measured one, while in 14 insulators without moments, half of 62 measured slopes, all under 10 cm⁻¹ per GPa, were met within 0.4."}, "notes": ["A Grüneisen parameter is −d ln ν/d ln V, and a slope is that times the frequency over the bulk modulus, both at zero pressure and 0 K.", "In our tests, two codes' Grüneisen parameters differed by up to 0.15 for lines above 170 cm⁻¹, and mostly by up to 0.4 for those from 90 to 150, and none under 90 was compared. For a line near 90 cm⁻¹ that pressure softens fast, they were −5.9 and −4.4.", "In our tests on 20 non-magnetic metals in r²SCAN, 1.5 times the k-points along each axis changed the highest line's Grüneisen parameter by 3% or less in 18, and by 10 and 14% in the other two.", "The k-points can move a metal's low modes far: in our tests a denser mesh raised one by half in one metal, and made a large imaginary one real in another."], "caution": "Some of these results are doubtful; see the notes after them.", "values": {"highest_mode_slope_cm-1_per_GPa": 2.7, "highest_mode_gruneisen_parameter": 1.46, "least_gruneisen_parameter_of_modes_from_50_cm-1": 1.46, "modes": [{"frequency_cm-1": 125, "symmetry": "Eg", "allowed_in": "Raman", "gruneisen_parameter": 2.1, "slope_cm-1_per_GPa": 2.3, "kinetic_energy_and_motion": "Ag 88%"}, {"frequency_cm-1": 132, "symmetry": "A1g", "allowed_in": "Raman", "gruneisen_parameter": 2.2, "slope_cm-1_per_GPa": 2.5, "kinetic_energy_and_motion": "Ag 98%"}, {"frequency_cm-1": 132, "symmetry": "Eu", "allowed_in": "infrared", "gruneisen_parameter": 1.6, "slope_cm-1_per_GPa": 1.8, "kinetic_energy_and_motion": "Zr 54%, Ag 46%"}, {"frequency_cm-1": 150, "symmetry": "A2u", "allowed_in": "infrared", "gruneisen_parameter": 2.0, "slope_cm-1_per_GPa": 2.6, "kinetic_energy_and_motion": "Zr 54%, Ag 46%"}, {"frequency_cm-1": 187, "symmetry": "Eg", "allowed_in": "Raman", "gruneisen_parameter": 1.63, "slope_cm-1_per_GPa": 2.6, "kinetic_energy_and_motion": "Zr 88%"}, {"frequency_cm-1": 212, "symmetry": "A1g", "allowed_in": "Raman", "gruneisen_parameter": 1.46, "slope_cm-1_per_GPa": 2.7, "kinetic_energy_and_motion": "Zr 98%"}], "bulk_modulus_GPa": 115, "percent_change_of_axes_for_1_percent_of_volume": {"a": 0.33, "c": 0.34}}, "structure": {"origin_choice": 2, "cell": {"a": 3.48, "c": 6.607}, "sites": [["Zr", "2c", 0.25, 0.25, 0.1443], ["Ag", "2c", 0.25, 0.25, 0.6128]], "relaxed_in": "r²SCAN", "starting_structure": "a measured one from the Crystallography Open Database"}, "ground_state": {"method": "r²SCAN", "program": "dft", "energy_above_hull_meV_per_atom": 0, "magnetic_order": "none"}, "notes_on_the_results": {"notes": ["If it's really a metal, free electrons largely hide the infrared lines.", "A separate calculation of its harmonic spectrum, by frozen waves, found no imaginary mode at its own wavevectors."]}, "run_times": {"this_property": ["r²SCAN relaxation in a fixed cell, 7 runs (4 atoms, 2,700 k-points): from 7 s (1 step) to 10 s (3 steps) on 16 vCPUs (AMD EPYC), summing to 57 s.", "r²SCAN DFPT Γ-point phonons with their ground state, 3 runs (4 atoms, 2,560 k-points): 2.2 to 2.8 min each on 16 vCPUs (AMD EPYC), summing to 7.6 min.", "Together these used 2.3 vCPU-hours."]}}